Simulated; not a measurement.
{"formula": "MgSiSe3", "space_group": "P2_1/c", "property": "effective masses", "method": {"name": "r²SCAN+rVV10 without spin–orbit coupling or phonons, as the bare bands' conductivity masses, averaged over each edge's carriers at 300 K", "program": "The DFT code and BoltzTraP2 26.3.1", "known_error": "In our tests against HSE06 with spin–orbit coupling, r²SCAN's mean masses were 8% off for the electrons of 12 semiconductors and 13% off for the holes of nine, which were mostly too light."}, "notes": ["A carrier's mass is the harmonic mean over directions.", "The distance to the next band is the least at one k-point, among the states within 0.1 eV of the edge.", "Coordinates of k are in the reciprocal axes of the conventional cell.", "The remaining notes are on the crystal's structure and ground state.", "The gap in r²SCAN+rVV10 is typically 20 to 30% too narrow, by our tests."], "values": {"electron_mass_mₑ": 0.85, "electron_masses_by_direction_mₑ": {"at 10° from the normal to the ab plane": 0.4, "along b": 1.8, "at 10° from a": 2.0}, "electron_density_of_states_mass_mₑ": 1.7, "effective_density_of_conduction_states_at_300_K_per_cm3": 5.4e+19, "conduction_bottom_at": "near k = (0, 0.24, 0)", "distance_to_the_next_conduction_band_eV": 0.32, "hole_mass_mₑ": 1.6, "hole_masses_by_direction_mₑ": {"at 6° from c": 1.2, "along b": 1.2, "at 6° from the normal to the bc plane": 4.1}, "hole_density_of_states_mass_mₑ": 1.9, "effective_density_of_valence_states_at_300_K_per_cm3": 6.3e+19, "valence_top_at": "zone-boundary point k = (0.5, 0, 0)", "distance_to_the_next_valence_band_eV": 0.09}, "structure": {"cell": {"a": 6.73, "b": 6.97, "c": 11.86, "beta": 113.36}, "sites": [["Mg", "4e", 0.2513, 0.152, 0.2311], ["Si", "4e", 0.1336, 0.6069, 0.1225], ["Se", "4e", 0.1204, -0.0046, 0.7979], ["Se", "4e", 0.2184, 0.1546, 0.5248], ["Se", "4e", 0.3786, 0.6652, 0.6407]], "relaxed_in": "r²SCAN+rVV10", "starting_structure": "a calculated one from the Alexandria database"}, "ground_state": {"method": "r²SCAN+rVV10", "program": "dft", "energy_above_hull_meV_per_atom": 94, "magnetic_order": "none"}, "run_times": {"this_property": ["r²SCAN+rVV10 single point with band energies, 6 runs (20 atoms, 24 k-points): from 13 s (bands at 38 k-points) to 70 s (bands at 320 k-points) on 16 vCPUs, summing to 3.5 min.", "BoltzTraP2, band interpolation and Boltzmann transport (20 atoms, 6 bands, 748 irreducible k-points): 20 s on 4 vCPUs (AMD EPYC).", "Together these used 57 vCPU-minutes."]}}